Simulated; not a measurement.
{"material": "amorphous Si₇₄Al₂₆ oxynitride with 8% N", "family": "silicate glasses and oxynitrides", "design": {"base": "Si", "second": "Al", "second_percent": 26, "third": null, "third_percent": 0, "fourth": null, "fourth_percent": 0, "nitrogen": 8}, "nominal_atomic_percent": {"Al": 9.29, "N": 5.14, "O": 59.12, "Si": 26.45}, "method": "The learned potential PET-MAD-S 1.6 cooled 6 melts of about 98 atoms (starting temperature 4000 to 4400 K) at 87 to 97 K/ps, with its pressure corrected to DFT's, to 45% of their starting temperature, and then to 300 K in a few ps. r²SCAN+rVV10 then relaxed each glass's atoms and volume at 0 K. Springs kept the hot anions from pairing. So fast a quench leaves more disorder than a real glass has, and the composition may really crystallise or unmix. VASP then calculated the cells in r²SCAN+rVV10 at one k-point, without spin. A learned potential proposes how the ions follow a strain or a field, and directions in which it slides are pinned. That can leave one cell's modulus a fifth too high. The moduli are Voigt's averages, an upper bound. Neighbours are counted within 1.32 times the cation's usual distance to its three nearest anions, and their means are over the cations. The mean bond length averages each kind of bond's median. The formation energy is from the elements' crystals and molecules, with no correction. The electrons' responses are plain r²SCAN's. The spectrum is of independent electrons on a finer mesh, with the empty bands raised by HSE06's shift. Tauc's line is fitted where α is 30,000 to 200,000 per cm, and no gap is given where it ends well below the cells' lowest transitions. The index is at 633 nm, from ε∞ in a finite field, with that spectrum's dispersion.", "check_against_measurements": {"summary": "Against measurements on dense films and bulk glasses of oxides and oxynitrides, this method's mean error, and its root-mean-square error in a change, were: density 1% low and 5% (45 cases); Young's modulus 18% low and 21% (29 cases); index 1% high and 3% (34 cases); dielectric constant κ 3% low and 37% (76 cases); Tauc gap 13% low and 23% (31 cases, and 1 with no value). Over amorphous materials of all sorts, they were 1% high and 2% for 50 bond lengths, and 1% high and 13% for 53 coordination numbers. No formation energy or thermal conductivity was compared.", "properties": {"density": {"bar": "met", "least_change_taken_as_resolved": "12%"}, "Young's modulus": {"bar": "missed, with an error in a change of 21% (23% among films), against a bar of 11% and 64% for predicting no change", "least_change_taken_as_resolved": "26%"}, "refractive index": {"bar": "missed, with an error in a change of 4.1% among films, against a bar of 3.5% and 19% for predicting no change", "least_change_taken_as_resolved": "7%"}, "dielectric constant κ": {"bar": "missed, with an error in a change of 37% (45% among films), against a bar of 15% and 90% for predicting no change", "least_change_taken_as_resolved": "57%"}, "Tauc gap": {"bar": "missed, with an error in a change of 23%, against a bar of 9% and 39% for predicting no change", "least_change_taken_as_resolved": "26%"}, "mean bond length": {"bar": "missed, with an error in a change of 2.7% among films, against a bar of 2% and 22% for predicting no change", "least_change_taken_as_resolved": "4%"}, "mean coordination number": {"bar": "missed, with an error in a change of 13% (15% among films), against a bar of 10% and 69% for predicting no change", "least_change_taken_as_resolved": "17%"}}}, "density_g_per_cm3": {"mean": 2.391, "standard_error": 0.023, "cells": 6}, "youngs_modulus_gpa": {"mean": 76.305, "standard_error": 2.863, "cells": 6}, "refractive_index": {"mean": 1.532, "standard_error": 0.007, "cells": 4}, "static_dielectric_constant": {"mean": 4.776, "standard_error": 0.051, "cells": 4}, "tauc_gap_ev": {"mean": 6.132, "standard_error": 0.201, "cells": 4}, "mean_coordination": {"mean": 3.99, "standard_error": 0.018, "cells": 6}, "mean_bond_length_angstrom": {"mean": 1.664, "standard_error": 0.002, "cells": 6}, "formation_energy_ev_per_atom": {"mean": -2.802, "standard_error": 0.008, "cells": 6}, "neighbours": {"Al": {"N": {"number": 0.611, "median_distance_angstrom": 1.832}, "O": {"number": 3.352, "median_distance_angstrom": 1.759}}, "N": {"Al": {"number": 1.1, "median_distance_angstrom": 1.832}, "Si": {"number": 1.933, "median_distance_angstrom": 1.705}}, "O": {"Al": {"number": 0.52, "median_distance_angstrom": 1.759}, "Si": {"number": 1.626, "median_distance_angstrom": 1.62}}, "Si": {"N": {"number": 0.372, "median_distance_angstrom": 1.705}, "O": {"number": 3.628, "median_distance_angstrom": 1.62}}}, "spectrum": {"note": "Near and below the gap it includes the defect states that so fast a quench leaves.", "photon_energy_ev": [5.1, 5.6, 6.1, 6.6, 7.1, 7.6, 8.1, 8.6, 9.1], "epsilon_2": [0.008, 0.013, 0.036, 0.081, 0.14, 0.287, 0.439, 0.645, 0.87]}, "notes_on_the_results": {"remarks": ["HSE06's highest filled and lowest empty levels at Γ, which may be a defect's, lie 5.66, 4.50, 4.28, 5.08 eV apart in the cells. It puts the six levels on each side of the gap 1.06 eV further apart, on average, than r²SCAN does.", "Tauc's line is fitted to the cells' mean r²SCAN spectrum of independent electrons, raised by that much, where α is 30,000 to 200,000 cm⁻¹. α first reaches 10,000 cm⁻¹ at 6.25 eV and 100,000 cm⁻¹ at 8.10 eV.", "The cells' own indices are 1.528, 1.553, 1.521, 1.527, and those cells' mean density is 2.368 g/cm³."]}, "run_times": ["melt and quench on the learned potential PET-MAD-S 1.6, 6 runs (98 atoms): 7,065 to 7,682 s each on 4 vCPUs (AMD EPYC).", "r²SCAN+rVV10 relaxation in VASP, 6 runs (98 atoms): 190 to 440 s each on 16 vCPUs (AMD EPYC, Intel Xeon).", "r²SCAN response to a field in VASP, 4 runs (98 atoms): 832 to 1,515 s each on 16 vCPUs (AMD EPYC).", "r²SCAN response to a field in VASP (again, by damped steps, as the Born charges had missed their sum rule) (98 atoms): 1,743 s on 16 vCPUs (AMD EPYC).", "r²SCAN+rVV10 force constants in VASP, 4 runs (98 atoms): 548 to 712 s each on 16 vCPUs (AMD EPYC, Intel Xeon).", "r²SCAN+rVV10 elastic constants in VASP, 6 runs (98 atoms): 589 to 981 s each on 16 vCPUs (AMD EPYC, Intel Xeon).", "HSE06 levels in VASP, 4 runs (98 atoms): 101 to 176 s each on 16 vCPUs (AMD EPYC, Intel Xeon).", "r²SCAN optical spectrum in VASP, 4 runs (98 atoms): 316 to 540 s each on 16 vCPUs (AMD EPYC, Intel Xeon)."]}